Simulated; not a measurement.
{"material": "amorphous WO₃", "defect": "interstitial H", "method": "These results are calculated by density functional theory, in the hybrid HSE06 unless a key names another functional. The film is modelled by 6 periodic cells, with no surface, which were chosen from 7 for a low energy and a wide gap. First the learned potential PET-MAD-S 1.6 quenched them from the melt at about 70 K/ps, with springs to keep hot anions from pairing. r²SCAN then aged each by keeping whichever of over 100 local disturbances lowered it, and r²SCAN+rVV10 relaxed it to zero stress. Plain r²SCAN then relaxed its atoms once more. Each site is a random hollow of a cell. The film only relaxes about the defect, and isn't melted or annealed with it, so an impurity that was there during growth may be bonded otherwise. The search can move the defect by a bond or more, and to another place at each charge. Our plane-wave PAW DFT code relaxed each charge at fixed volume and spin, first in r²SCAN (500 eV) from distorted starts and from the neighbouring charges' structures, and then in HSE06 (450 eV) from the best of those, at Γ. Spin–orbit coupling and zero-point motion are left out. Charged cells have Kumagai and Oba's correction, and vertical levels that of Gake et al., both in our own code, with the film's dielectric constants from perturbation theory in r²SCAN, at Γ in one to three of its cells. A carrier that is trapped away from the defect gets a point charge of its own, even in a neutral cell. Where such a neutral has one pair and no spin, the defect's point charge is shifted by the dipole of the ions' moves. With a distant carrier the correction is rough, and can be off by more than the error stated below.", "known_error": "In our tests, mostly on vacancies, H and main-group guests in oxides and nitrides, a site's thermodynamic level in HSE06 moved by 0.05 eV in VASP at the same structures (root mean square), by 0.2 in a cell four times as large, and by 0.2 with 60% more starts, which moved a mean of six sites by 0.1. Most hardly moved, and a few by 1 eV or more. Those starts moved HSE06's vertical levels by 0.4 eV, and formation energies in both HSE06 and r²SCAN by 0.2, apart from two sites in Si₃N₄. Where we compared them, HSE06's gaps of such cells lay from about 1.5 eV under measured ones (SiO₂ and AlN) to about 1 over (Nb₂O₅), so whether a level near an edge is in a real film's gap isn't settled.", "check_against_measurements": "In HSE06, eleven vertical levels in amorphous oxides were 0.9 eV from measured absorption, photoemission and detrapping energies (root mean square), which misses our bar of 0.6, though an absorption also has the attraction that these leave out. The error in a change was 1.2 eV, against 2.1 for predicting none. HSE06's thermodynamic levels in two silicate glasses failed against redox potentials in melts: under 80% of pairs were in order, and changes were worse than predicting none. A melt compensates each charge and these cells don't, and the errors follow the defect's charge, by about 1 eV for each unit.", "definitions": "A level is the Fermi level at which two relaxed charges are equal in energy, whatever barrier lies between them. A vertical level keeps the atoms of its first charge, and has no attraction between electron and hole. Each method's edges are its own highest filled and lowest empty levels of the same cell with nothing added. They can be tail states, and they and the film's own traps can lie on the miscoordinated atoms that a fast quench leaves. U is the level at which a charge gains an electron less that at which it loses one. It is given only at sites where every carrier is on or beside the defect, so its mean needn't be the difference of the mean levels. A carrier counts as spread if under about half of it lies in a sphere of 15 atoms' volume. So small a cell can't hold a shallow, hydrogen-like state. A state with no unpaired electron is spin-restricted. Each method has its own state of each charge, which is the lowest that it found before any correction, except that one with a spread carrier has to be 0.7 eV lower to count, and one with a carrier trapped elsewhere 0.5 eV. Charges that weren't tried can be lower, as the film itself can trap further carriers. A bond is any contact within 0.45 Å of the covalent radii's sum that no third atom bridges at over 80°. But two cations, or two anions, that have two N or O neighbours in common count as bonded only if they share a filled orbital near the gap. Formation energies have the Fermi level at the method's own valence edge, and exchange atoms with H₂ molecules. They leave out what the glass itself gained, where undoing the defect shows a gain. An atom's spin or share is that in its Voronoi cell. Where a state lists contacts between the film's cations, two that have an N or O neighbour in common appear only if they share a filled orbital near the gap. A real bond can be missing from that list.", "charges_tried": ["+1", "0", "−1"], "site": "3 of 6", "place_angstrom": [13.82, 11.49, 8.05], "the_host_cells_atoms_by_number_of_bonds_in_r2scan": {"O": {"1": 17, "2": 60, "3": 4}, "W": {"5": 13, "6": 14}}, "structure_before_relaxing_made_from_the_r2scan_host": {"lattice_angstrom": [[13.076, 2.743, 0.456], [2.852, 10.944, 2.184], [0.395, 2.059, 14.539]], "positions_angstrom": {"O1": [8.55, 12.13, 15.22], "O2": [10.51, 5.98, 4.17], "O3": [5.85, 3.83, 6.12], "O4": [2.91, 10.72, 3.11], "O5": [12.76, 9.62, 3.88], "O6": [4.72, 9.64, 12.73], "O7": [7.08, 9.39, 11.33], "O8": [12.87, 6.83, 3.3], "O9": [10.05, 4.89, 6.62], "O10": [13.39, 7.77, 11.85], "O11": [3.62, 7.99, 7.64], "O12": [4.78, 4.95, 12.53], "O13": [14.14, 7.93, 5.31], "O14": [7.73, 2.81, 4.44], "O15": [4.32, 8.75, 2.22], "O16": [5.36, 11.27, 7.78], "O17": [4.28, 4.92, 7.91], "O18": [10.1, 7.51, 7.58], "O19": [7.68, 4.61, 8.01], "O20": [5.98, 8.4, 14.82], "O21": [10.49, 11.22, 4.57], "O22": [10.87, 10.92, 14.27], "O23": [13.02, 7.49, 15.55], "O24": [7.53, 10.27, 8.55], "O25": [6.2, 11.68, 1.29], "O26": [10.71, 8.49, 5.16], "O27": [15.04, 8.64, 7.47], "O28": [14.76, 5.8, 6.96], "O29": [2.77, 11.97, 0.78], "O30": [8.43, 6.86, 5.55], "O31": [8.42, 12.11, 6.99], "O32": [10.35, 10.4, 7.93], "O33": [9.4, 5.57, 13.91], "O34": [11.16, 7.65, 13.64], "O35": [6.84, 6.98, 10.2], "O36": [11.23, 9.99, 1.83], "O37": [4.05, 6.64, 10.38], "O38": [4.61, 10.13, 0.04], "O39": [5.66, 3.57, 2.86], "O40": [11.34, 9.56, 16.38], "O41": [10.44, 7.19, 16.1], "O42": [0.83, 9.67, 4.92], "O43": [7.0, 10.67, 13.68], "O44": [9.21, 9.17, 3.04], "O45": [5.45, 9.0, 9.21], "O46": [8.83, 9.38, 15.59], "O47": [13.3, 12.42, 14.07], "O48": [3.81, 6.3, 5.14], "O49": [15.44, 7.12, 3.03], "O50": [1.76, 12.27, 4.91], "O51": [2.87, 2.23, 1.25], "O52": [5.73, 6.54, 6.66], "O53": [5.84, 4.56, 9.98], "O54": [6.24, 2.3, 8.39], "O55": [7.56, 7.81, 7.87], "O56": [4.88, 6.03, 2.67], "O57": [3.48, 8.89, 4.68], "O58": [11.6, 9.11, 10.33], "O59": [13.94, 6.94, 9.09], "O60": [14.42, 9.64, 10.0], "O61": [1.92, 9.33, 0.82], "O62": [5.92, 7.24, 12.45], "O63": [7.08, 13.35, 13.02], "O64": [12.45, 8.51, 8.16], "O65": [5.74, 9.25, 6.57], "O66": [8.31, 8.07, 13.43], "O67": [9.14, 8.62, 9.79], "O68": [13.09, 9.58, 13.94], "O69": [2.41, 6.97, 3.1], "O70": [7.97, 9.53, 5.87], "O71": [7.37, 4.7, 1.19], "O72": [2.16, 5.14, 13.46], "O73": [14.06, 10.79, 16.21], "O74": [3.77, 3.1, 4.56], "O75": [3.19, 10.45, 9.34], "O76": [5.96, 7.81, 4.36], "O77": [6.43, 11.79, 5.38], "O78": [2.98, 10.42, 6.64], "O79": [14.33, 4.87, 4.31], "O80": [12.19, 6.49, 6.43], "O81": [4.96, 5.92, 14.9], "W82": [13.32, 8.36, 10.1], "W83": [6.05, 2.9, 4.58], "W84": [6.25, 8.97, 13.02], "W85": [6.11, 3.97, 8.11], "W86": [6.86, 12.35, 14.35], "W87": [5.43, 5.96, 11.06], "W88": [10.3, 6.44, 6.01], "W89": [4.3, 7.65, 3.67], "W90": [3.29, 2.5, -0.5], "W91": [7.25, 8.71, 9.65], "W92": [13.79, 7.16, 7.08], "W93": [2.29, 10.52, 4.94], "W94": [5.59, 4.89, 1.45], "W95": [12.93, 7.74, 13.76], "W96": [9.77, 10.81, 15.77], "W97": [3.7, 6.34, 6.94], "W98": [1.13, 5.73, 3.07], "W99": [10.63, 8.91, 8.68], "W100": [15.82, 5.36, 3.66], "W101": [10.87, 9.71, 3.89], "W102": [6.96, 7.74, 6.19], "W103": [11.5, 5.9, 2.62], "W104": [9.32, 7.13, 14.56], "W105": [7.03, 10.77, 6.8], "W106": [12.69, 11.17, 15.01], "W107": [3.22, 10.26, 1.34], "W108": [4.17, 9.89, 8.09], "H109": [13.82, 11.49, 8.05]}}, "gap_in_hse06_ev": 3.6, "gap_in_r2scan_ev": 2.44, "levels": [{"charges": "+1/0", "above_valence_edge_in_hse06_ev": 3.22, "below_conduction_edge_in_hse06_ev": 0.37, "above_valence_edge_in_r2scan_ev": 2.31, "notes_on_hse06": ["Here a carrier lies mainly on the film's atoms beyond the defect's first neighbours at charge 0, in a trap that the film has anyway or that the defect made."]}, {"charges": "0/−1", "above_valence_edge_in_hse06_ev": 3.36, "below_conduction_edge_in_hse06_ev": 0.24, "above_valence_edge_in_r2scan_ev": 2.41, "notes_on_hse06": ["Here a carrier lies mainly on the film's atoms beyond the defect's first neighbours at charge 0 and −1, in a trap that the film has anyway or that the defect made."]}], "gained_by_the_glass_itself_in_hse06_ev": 0.1, "gained_by_the_glass_itself_in_r2scan_ev": 0.09, "states_in_hse06": [{"charge": "+1", "unpaired_electrons": 0, "carriers": "on or beside the defect", "lowest_of_the_charges_tried_at_fermi_levels": "below 3.22 eV", "formation_energy_in_hse06_ev": -3.85, "formation_energy_in_r2scan_ev": -2.9, "correction_included_in_hse06_ev": 0.03, "bonds_of_the_added_H": "O at 0.98 Å", "other_minima": [{"uncorrected_energy_over_this_in_hse06_ev": 0.25, "unpaired_electrons": 0}], "unpaired_electrons_tried_in_either_method": [0], "starts": {"HSE06": 2, "r²SCAN": 28}, "largest_force_ev_per_angstrom": 0.019, "relaxed_positions_of_atoms_that_moved_over_0.15_angstrom": {"O2": [10.4, 5.98, 4.06], "O9": [10.04, 4.78, 6.43], "O10": [13.69, 7.79, 12.0], "O13": [14.25, 7.86, 5.15], "O14": [7.77, 2.7, 4.68], "O18": [10.22, 7.25, 7.6], "O32": [11.14, 9.9, 8.3], "O33": [9.44, 5.54, 13.71], "O37": [4.05, 6.71, 10.51], "O39": [5.93, 3.69, 2.96], "O46": [8.66, 9.51, 15.76], "O47": [13.13, 12.5, 14.01], "O49": [15.37, 7.06, 2.89], "O51": [3.01, 2.15, 1.25], "O58": [11.7, 8.07, 10.5], "O59": [12.87, 5.49, 10.61], "O60": [15.07, 6.91, 9.8], "O62": [6.1, 7.23, 12.47], "O64": [12.76, 7.51, 8.44], "O66": [8.46, 8.16, 13.44], "O71": [7.46, 4.64, 1.08], "O72": [2.27, 5.28, 13.57], "O74": [3.82, 3.11, 4.4], "O80": [12.15, 6.45, 6.1], "W82": [13.35, 7.07, 10.34], "W88": [10.22, 6.35, 5.91], "W92": [13.7, 7.16, 6.75], "W98": [1.14, 5.74, 2.85], "W99": [10.76, 8.39, 8.94], "W106": [12.56, 11.26, 14.96], "H109": [15.9, 7.16, 9.33]}}, {"charge": "0", "unpaired_electrons": 1, "carriers": "some trapped elsewhere in the film", "lowest_of_the_charges_tried_at_fermi_levels": "above 3.22 eV and below 3.36 eV", "formation_energy_in_hse06_ev": -0.63, "formation_energy_in_r2scan_ev": -0.59, "correction_included_in_hse06_ev": 0.03, "bonds_of_the_added_H": "O at 0.98 Å", "atoms_with_most_spin": [{"atom": "W88", "spin": 0.47, "from_the_added_atom_angstrom": 6.7, "bonds": "O at 1.67, O at 1.94, O at 1.95, O at 1.96, O at 1.98, O at 2.33 Å"}, {"atom": "W92", "spin": 0.1, "from_the_added_atom_angstrom": 3.4, "bonds": "O at 1.67, O at 1.80, O at 1.86, O at 1.98, O at 2.03 Å"}], "other_minima": [{"uncorrected_energy_over_this_in_hse06_ev": 0.06, "unpaired_electrons": 1}, {"uncorrected_energy_over_this_in_hse06_ev": 0.2, "unpaired_electrons": 1}], "unpaired_electrons_tried_in_either_method": [1], "starts": {"HSE06": 3, "r²SCAN": 35}, "largest_force_ev_per_angstrom": 0.024, "relaxed_positions_of_atoms_that_moved_over_0.15_angstrom": {"O2": [10.4, 5.98, 4.04], "O9": [10.06, 4.73, 6.42], "O10": [13.71, 7.81, 12.03], "O13": [14.26, 7.86, 5.15], "O14": [7.77, 2.7, 4.66], "O18": [10.22, 7.27, 7.64], "O28": [14.68, 5.82, 7.1], "O32": [11.17, 9.89, 8.28], "O33": [9.45, 5.55, 13.72], "O39": [5.91, 3.67, 2.94], "O46": [8.67, 9.49, 15.75], "O47": [13.14, 12.53, 14.04], "O49": [15.37, 7.06, 2.88], "O51": [3.03, 2.16, 1.24], "O58": [11.68, 8.03, 10.53], "O59": [12.89, 5.49, 10.64], "O60": [15.08, 6.93, 9.83], "O62": [6.07, 7.24, 12.47], "O64": [12.78, 7.54, 8.49], "O66": [8.46, 8.15, 13.43], "O71": [7.47, 4.64, 1.09], "O72": [2.29, 5.31, 13.58], "O74": [3.81, 3.12, 4.4], "O80": [12.17, 6.45, 6.16], "W82": [13.35, 7.08, 10.38], "W88": [10.23, 6.32, 5.94], "W92": [13.71, 7.15, 6.78], "W98": [1.13, 5.72, 2.88], "W99": [10.8, 8.38, 8.93], "W106": [12.56, 11.28, 14.99], "H109": [15.89, 7.16, 9.33]}}, {"charge": "−1", "unpaired_electrons": 2, "carriers": "some trapped elsewhere in the film", "lowest_of_the_charges_tried_at_fermi_levels": "above 3.36 eV", "formation_energy_in_hse06_ev": 2.73, "formation_energy_in_r2scan_ev": 1.81, "correction_included_in_hse06_ev": -0.01, "bonds_of_the_added_H": "O at 0.98 Å", "atoms_with_most_spin": [{"atom": "W89", "spin": 0.53, "from_the_added_atom_angstrom": 6.3, "bonds": "O at 1.78, O at 1.91, O at 1.95, O at 1.97, O at 1.98, O at 2.06 Å"}, {"atom": "W88", "spin": 0.45, "from_the_added_atom_angstrom": 6.7, "bonds": "O at 1.67, O at 1.95, O at 1.95, O at 1.96, O at 1.97, O at 2.27 Å"}, {"atom": "W98", "spin": 0.15, "from_the_added_atom_angstrom": 6.4, "bonds": "O at 1.81, O at 1.86, O at 1.88, O at 1.90, O at 1.93, O at 2.05 Å"}, {"atom": "W92", "spin": 0.12, "from_the_added_atom_angstrom": 3.4, "bonds": "O at 1.67, O at 1.81, O at 1.85, O at 1.99, O at 2.04 Å"}], "other_minima": [{"uncorrected_energy_over_this_in_hse06_ev": 0.03, "unpaired_electrons": 0}, {"uncorrected_energy_over_this_in_hse06_ev": 0.1, "unpaired_electrons": 2}], "unpaired_electrons_tried_in_either_method": [0, 2], "starts": {"HSE06": 3, "r²SCAN": 27}, "largest_force_ev_per_angstrom": 0.019, "relaxed_positions_of_atoms_that_moved_over_0.15_angstrom": {"O1": [8.48, 12.05, 15.35], "O6": [4.8, 9.5, 12.66], "O9": [10.01, 4.81, 6.45], "O10": [13.74, 7.9, 12.01], "O12": [4.91, 4.92, 12.62], "O13": [14.24, 7.87, 5.14], "O14": [7.81, 2.71, 4.73], "O18": [10.22, 7.34, 7.65], "O20": [6.13, 8.3, 14.78], "O22": [10.7, 10.98, 14.34], "O28": [14.67, 5.87, 7.13], "O32": [11.12, 9.97, 8.34], "O33": [9.52, 5.54, 13.67], "O37": [4.03, 6.72, 10.62], "O39": [5.99, 3.7, 2.98], "O41": [10.54, 7.12, 15.99], "O42": [0.79, 9.76, 5.05], "O46": [8.62, 9.36, 15.85], "O47": [13.03, 12.55, 14.03], "O49": [15.37, 7.05, 2.89], "O57": [3.32, 8.89, 4.61], "O58": [11.7, 8.09, 10.55], "O59": [12.92, 5.57, 10.62], "O60": [15.11, 7.02, 9.82], "O61": [1.89, 9.48, 0.71], "O62": [6.12, 7.16, 12.5], "O64": [12.79, 7.63, 8.49], "O66": [8.5, 8.13, 13.44], "O68": [13.02, 9.71, 13.93], "O69": [2.41, 6.89, 2.94], "O71": [7.5, 4.54, 1.04], "O72": [2.3, 5.28, 13.59], "O73": [13.97, 10.87, 16.1], "O74": [3.85, 3.19, 4.43], "O80": [12.16, 6.48, 6.19], "O81": [5.07, 5.84, 15.05], "W82": [13.38, 7.16, 10.36], "W84": [6.38, 8.97, 12.89], "W89": [4.15, 7.58, 3.5], "W91": [7.25, 8.57, 9.46], "W92": [13.71, 7.2, 6.78], "W94": [5.74, 4.9, 1.42], "W95": [12.99, 7.88, 13.79], "W96": [9.69, 10.67, 15.93], "W98": [1.07, 5.68, 2.83], "W99": [10.79, 8.44, 8.96], "W102": [6.81, 7.78, 5.96], "W104": [9.42, 7.03, 14.46], "W106": [12.48, 11.28, 14.98], "H109": [15.92, 7.25, 9.32]}}]}